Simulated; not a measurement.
{"formula": "ScRhCu4", "space_group": "F-43m", "property": "optical response and colour of a metal", "method": {"name": "r²SCAN", "program": "dft", "known_error": "In our tests on 21 metals, its reflectance near 633 nm missed the measured one by 4 percentage points in the median, but by 19 to 28 in copper, TiN and AuAl₂, and in an earlier test by 38 in VN."}, "notes": ["The spectrum is that of independent particles, without local fields or spin–orbit coupling. The free electrons' damping isn't calculated, but taken as 0.1 eV. The transitions between bands are smeared by 0.1 eV, and their lifetimes, which would smooth peaks and dips, are left out.", "A reflectance is a flat surface's at normal incidence, and the colour is that of its mirror reflection in daylight. They and ε are means over polarisations. The film is free-standing and has that mean ε, and the sunlight is AM1.5G. The sphere is far smaller than the wavelength, and a value for a range is a mean over photon energy. The dip is the lowest clear local minimum from 390 to 750 nm, and its place is only rough.", "r²SCAN puts the filled d bands of Cu too high, so any transitions from them begin too low, in a true metal by some tenths of an eV.", "The lowest plasmon is taken as the first energy at which ε₁ rises through zero with an ε₂ under 2, or under 5 if that zero is sharp. The strongest peak of energy loss can lie far higher."], "structure": {"cell": {"a": 6.816}, "sites": [["Sc", "4a", 0, 0, 0], ["Rh", "4c", 0.25, 0.25, 0.25], ["Cu", "16e", 0.6245, 0.6245, 0.6245]], "relaxed_in": "r²SCAN", "starting_structure": "a calculated one from the Alexandria database"}, "values": {"unscreened_plasma_energy_of_free_electrons_eV": 3.9, "lowest_plasmon_eV": 7.72, "interband_onset_eV": null, "reflectance_percent": {"450 nm": 59, "550 nm": 61, "633 nm": 49, "650 nm": 49}, "permittivity_at_633_nm": {"ε1": 3.9, "ε2": 19}, "dip_in_reflectance": {"wavelength_nm": 650, "reflectance_percent": 48}, "interband_ε2": {"0.5 eV": 82, "0.75 eV": 34, "1 eV": 29, "1.25 eV": 41, "1.5 eV": 48, "2 eV": 21, "3 eV": 11, "5 eV": 6.4}, "colour_CIELAB": {"L*": 81, "a*": -7, "b*": 0, "C*": 7}, "sunlight_absorbed_by_an_opaque_piece_percent": 37, "daylight_through_a_10_nm_film_percent": 17, "absorption_of_a_small_sphere_in_water_um2_per_um3": {"400 to 700 nm": 15, "700 to 1350 nm": 3.7}, "mean_interband_ε2_from_800_to_2500_nm": 44}, "ground_state": {"method": "r²SCAN", "program": "dft", "energy_above_hull_meV_per_atom": 74, "magnetic_order": "none"}, "notes_on_the_results": {"notes": ["The mean ε₁ first rises through zero at 0.91 eV, but with an ε₂ of 25 that is too damped to count as a plasmon. The lowest zero that is sharp, or has little loss, is the plasmon at 7.72 eV.", "Up to 8 eV, the mean ε₂ of the transitions between bands has local peaks of 47 at 1.4 eV, 28 at 2.2 eV and 16 at 3.4 eV. It is already over 1 at 0.3 eV, the lowest energy that is looked at, so no onset is given. A clear window, in which it stays under 1 just above the plasmon, is looked for only where the plasmon lies under 5 eV.", "Between 0.5 and 5 eV, a small sphere of it in water absorbs with its most prominent peak at 3.10 eV, where its cross-section for each volume is 37 μm² per μm³ and ε is −3.2 + 9.0i. By 5 eV that cross-section has risen further, to 83. The sphere's plasmon needs ε₁ near −3.5 and a small ε₂."]}, "run_times": {"this_property": ["r²SCAN single point with independent-particle optics (6 atoms, 9×9×9 k-mesh, 89 bands, k·p interpolation between the k-points): 45 s on 4 vCPUs (AMD EPYC)."]}}